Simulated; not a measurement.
{"formula": "HoPt2In", "space_group": "P6_3/mmc", "property": "optical response and colour of a metal", "method": {"name": "r²SCAN", "program": "our DFT code", "known_error": "In our tests on 21 metals, its reflectance near 633 nm missed the measured one by 4 percentage points in the median, but by 19 to 28 in copper, TiN and AuAl₂, and in an earlier test by 38 in VN."}, "notes": ["The spectrum is that of independent particles, without local fields or spin–orbit coupling. The free electrons' damping isn't calculated, but taken as 0.1 eV. The transitions between bands are smeared by 0.1 eV, and their lifetimes, which would smooth peaks and dips, are left out.", "A reflectance is a flat surface's at normal incidence, and the colour is that of its mirror reflection in daylight. They and ε are means over polarisations. The film is free-standing and has that mean ε, and the sunlight is AM1.5G. The sphere is far smaller than the wavelength, and a value for a range is a mean over photon energy.", "The 4f electrons of Ho are held in the core, so every transition from or to them is missing.", "The lowest plasmon is taken as the first energy at which ε₁ rises through zero with an ε₂ under 2, or under 5 if that zero is sharp. The strongest peak of energy loss can lie far higher. Over 8 eV ε₁ often grazes zero, so the plasmon can be many eV wide, and another zero could have counted. Its energy hasn't been tested against measurement.", "The remaining notes are on the crystal's structure and ground state.", "Ho is calculated as trivalent, with its 4f electrons held in the core, so their moment and levels are left out. Its PAW file is pslibrary's, regenerated with an added f projector that was set by agreement with VASP.", "The ground state's values with spin–orbit coupling are our DFT code's without it, plus the changes that VASP finds in r²SCAN, since our DFT code can't add it with our PAW files that hold 4f electrons in the core."], "structure": {"cell": {"a": 4.532, "c": 8.964}, "sites": [["Ho", "2c", "1/3", "2/3", 0.25], ["Pt", "4f", "1/3", "2/3", 0.5917], ["In", "2a", 0, 0, 0]], "relaxed_in": "r²SCAN", "starting_structure": "a calculated one from the Open Quantum Materials Database"}, "values": {"unscreened_plasma_energy_of_free_electrons_eV": 4.85, "least_unscreened_plasma_energy_over_polarisations_eV": 4.3, "polarisation_of_plasmon_and_onset": "across c", "lowest_plasmon_eV": 12.62, "interband_onset_eV": null, "reflectance_percent": {"450 nm": 45, "550 nm": 49, "633 nm": 56, "650 nm": 57}, "permittivity_at_633_nm": {"ε1": -3.8, "ε2": 14}, "interband_ε2": {"0.5 eV": 92, "0.75 eV": 49, "1 eV": 29, "1.25 eV": 20, "1.5 eV": 17, "2 eV": 13, "3 eV": 9.9, "5 eV": 7.7}, "plasmonic_quality_−ε1/ε2_at_633_nm": 0.28, "colour_CIELAB": {"L*": 76, "a*": 2, "b*": 5, "C*": 5}, "sunlight_absorbed_by_an_opaque_piece_percent": 39, "daylight_through_a_10_nm_film_percent": 34, "width_of_hyperbolic_range_eV": 0.0, "absorption_of_a_small_sphere_in_water_um2_per_um3": {"400 to 700 nm": 22, "700 to 1350 nm": 5.8}, "mean_interband_ε2_from_800_to_2500_nm": 37}, "ground_state": {"method": "r²SCAN", "program": "our DFT code", "energy_above_hull_meV_per_atom": 0, "magnetic_order_without_4f_moments": "none"}, "notes_on_the_results": {"notes": ["The free electrons' plasma energy is 4.85 eV (5.1 across c and 4.3 along c). The plasmon is given for light polarised across c, where the crystal conducts best. That polarisation's ε₁ first rises through zero at 3.27 eV, but with an ε₂ of 9.7 that is too damped to count as a plasmon. The lowest zero that is sharp, or has little loss, is the plasmon at 12.62 eV.", "Up to 8 eV, the mean ε₂ of the transitions between bands has local peaks of 98 at 0.4 eV and 8.9 at 5.3 eV. For light polarised across c, the ε₂ of the transitions between bands is already over 1 at 0.3 eV, the lowest energy that is looked at, so no onset is given. A clear window, in which it stays under 1 just above the plasmon, is looked for only where the plasmon lies under 5 eV.", "Between 0.5 and 5 eV, a small sphere of it in water absorbs with its most prominent peak at 3.95 eV, where its cross-section for each volume is 51 μm² per μm³ and ε is −1.1 + 7.3i for the polarisation that absorbs most. The sphere's plasmon needs ε₁ near −3.5 and a small ε₂.", "From 1.40 eV to 1.93 eV, ε₁ is negative for one polarisation and positive for another, and that is the widest of several such stretches. But to count as hyperbolic it has to be larger in size than ε₂ in both, and no such range is 0.05 eV wide. Within that stretch it comes nearest at 1.72 eV, where ε is −11 + 13i across c and 1.9 + 18i along c."]}, "run_times": {"this_property": ["Our DFT code, r²SCAN single point with independent-particle optics (8 atoms, 500 k-points, 77 empty bands): 14 min on 4 vCPUs (AMD EPYC)."]}}